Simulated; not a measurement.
{"formula": "Cs2TlAgBr6", "space_group": "Fm-3m", "property": "relaxed structure and ground state", "method": {"name": "r²SCAN+rVV10", "program": "dft", "spin_orbit_shift_from": {"band gap": "r²SCAN+rVV10+SOC", "formation energy": "r²SCAN+rVV10+SOC"}, "in_general": "The crystal is relaxed with density functional theory in a plane-wave PAW code, using r²SCAN+rVV10, with spin. That is r²SCAN, a meta-GGA functional, with the nonlocal rVV10 term for dispersion forces. DFT starts from a learned potential's guess (PET-MAD or PET-OMat) where that lies near the starting structure, and from the starting structure too where the guess goes far. A few collinear magnetic orders are tried wherever a moment survives, and the relaxation keeps the starting symmetry unless such an order lowers it. All this is at 0 K, for perfectly ordered crystals, without zero-point energy, spin–orbit coupling or a Hubbard U."}, "structure": {"cell": {"a": 11.046}, "sites": [["Cs", "8c", 0.25, 0.25, 0.25], ["Tl", "4a", 0, 0, 0], ["Ag", "4b", 0.5, 0.5, 0.5], ["Br", "24e", 0.2521, 0, 0]], "relaxed_in": "r²SCAN+rVV10", "starting_structure": "a calculated one from the Materials Project", "before_relaxation": {"space_group": "Fm-3m", "cell": {"a": 11.148}, "sites": [["Cs", "8c", 0.25, 0.25, 0.25], ["Tl", "4a", 0, 0, 0], ["Ag", "4b", 0.5, 0.5, 0.5], ["Br", "24e", 0.2515, 0, 0]]}}, "values": {"volume_Å3_per_atom": 33.69, "density_g_per_cm3": 5.21, "formation_energy_eV_per_atom": -1.218, "cohesive_energy_eV_per_atom": 2.82, "band_gap_eV": 0.0, "formation_energy_with_spin_orbit_eV_per_atom": -1.209, "band_gap_with_spin_orbit_eV": 0.0, "magnetic_order": "none"}, "notes_on_the_results": {"notes": ["Relaxed Cs₂TlAgBr₆: space group Fm-3m, 10 atoms in the primitive cell, 33.69 Å³ per atom, 5.21 g/cm³", "Neighbours: Cs has 12 Br at 3.91 Å [CsBr₁₂ cuboctahedron]. Tl has 6 Br at 2.79 Å [TlBr₆ octahedron]. Ag has 6 Br at 2.74 Å [AgBr₆ octahedron]. Br has 1 Ag at 2.74 Å, 1 Tl at 2.79 Å (Ag–Br–Tl 180°) and 4 Cs at 3.91 Å.", "Formation energy: −1.218 eV per atom, from bcc Cs (space group Im-3m), hcp Tl (space group P6_3/mmc), fcc Ag (space group Fm-3m) and solid Br₂ (space group Cmce).", "Magnetism: no moments. No lower state came from starting with parallel spins.", "Band gap (r²SCAN+rVV10): none, as the valence and conduction bands overlap, by at least 0.19 eV. The density of states at the Fermi level, averaged over about 0.1 eV, is 0.16 per eV per atom.", "Band gap in r²SCAN+rVV10, with spin–orbit coupling: none, as the valence and conduction bands overlap by at least 0.18 eV. Without it there is none, as they overlap by at least 0.19 eV. The two overlaps come from different k-points, so a change in them needn't all be the coupling's. The coupling lowers the density of states at the Fermi level by 0.01 per eV per atom, to 0.15.", "In r²SCAN+rVV10 the coupling raises the formation energy by 0.009 eV per atom, to −1.209."]}, "run_times": {"this_calculation": ["r²SCAN+rVV10 single point, 5 runs (10 atoms): from 4 s (4×4×4 k-mesh, light settings) to 7 s (7×7×7 k-mesh) on 4 vCPUs (AMD EPYC), summing to 29 s.", "r²SCAN+rVV10 relaxation (10 atoms, 5×5×5 k-mesh, 4 steps): 9 s on 16 vCPUs (AMD EPYC).", "r²SCAN+rVV10 single point with band energies, 2 runs (10 atoms, 5×5×5 k-mesh): 4 s (bands at 47 k-points) and 12 s (bands at 97 k-points) on 16 vCPUs.", "r²SCAN+rVV10 single point with band energies, 2 runs (10 atoms, 5×5×5 k-mesh): 5 s (bands at 7 k-points) and 6 s (bands at 15 k-points) on 4 vCPUs (AMD EPYC).", "r²SCAN+rVV10 single point with density of states (10 atoms, 4×4×4 k-mesh, 8×8×8 k-mesh for the density of states): 10 s on 4 vCPUs (AMD EPYC).", "r²SCAN+rVV10+SOC single point with density of states (10 atoms, 4×4×4 k-mesh, 8×8×8 k-mesh for the density of states): 43 s on 16 vCPUs (Intel Xeon).", "r²SCAN+rVV10+SOC single point with band energies (10 atoms, 4×4×4 k-mesh, bands at 9 k-points): 5 s on 16 vCPUs (AMD EPYC).", "Together these used 23 vCPU-minutes."]}}